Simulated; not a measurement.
{"formula": "MgS", "space_group": "Fm-3m", "property": "the electronic and static permittivities, Born charges and optical vibrations at Γ", "method": {"name": "the dielectric response, starting from the crystal as relaxed in r²SCAN+D3", "program": "our DFT code", "run_in": "r²SCAN+D3", "as_run": ["Our DFT code calculated the response to a field and the vibrations at Γ by perturbation theory in r²SCAN+D3, for the relaxed crystal."], "by_quantity": ["birefringence: r²SCAN+D3, of the electrons alone, at long wavelengths; in size", "refractive index: r²SCAN+D3, of the electrons alone, at long wavelengths"], "in_general": "Perturbation theory gives the electronic permittivity and, except in most magnets, the Born charges. Where it can't take the ground state's functional, another stands in. Harmonic vibrations give the ions' part. Against measurements, r²SCAN's electronic permittivity was typically 5% off (HSE06's 2%), at worst 31% high or 66% low, and the top frequency 3%. Across 120 crystals, r²SCAN's static permittivity was typically 4% off below 20, and 21% above. Our DFT code gives the electrons' response and force constants. A repeat uses VASP. Our own scripts take slopes where runs give only forces or Berry phases, impose symmetry and sum rules, find the modes, and apply Gonze and Lee's formulas."}, "notes": ["Our DFT code calculated the response to a field and the vibrations at Γ by perturbation theory in r²SCAN+D3, for the relaxed crystal."], "structure": {"cell": {"a": 5.17}, "sites": [["Mg", "4a", 0, 0, 0], ["S", "4b", 0.5, 0.5, 0.5]], "relaxed_in": "r²SCAN+D3", "starting_structure": "a measured one from the Crystallography Open Database"}, "values": {"electronic_permittivity": 4.91, "static_permittivity": 13.5, "refractive_index": 2.215, "birefringence": 0, "lowest_optical_vibration_at_Γ_in_cm⁻¹": 250, "highest_vibration_at_Γ_without_the_longitudinal_shift_in_cm⁻¹": 250, "highest_vibration_at_Γ_with_the_longitudinal_shift_in_cm⁻¹": 415}, "notes_on_the_results": {"notes": ["Electronic permittivity ε∞, with the ions held: 4.91. Well below the gap and above the vibrations, the mean gives a refractive index of 2.215.", "Born charges in e, as means over directions: Mg +2.29, S −2.29.", "Static permittivity, with the ions free and the cell held: 13.5. The ions' part comes from the vibration at 250 cm⁻¹, whose kinetic energy is 57% Mg and 43% S.", "Optical vibrations at Γ, without the longitudinal shift, in cm⁻¹: 250* (×3). Those marked * are infrared-active. With the field that a long polar wave brings, the highest frequency in any direction is 415 cm⁻¹."]}, "run_times": {"this_calculation": ["Our DFT code, r²SCAN+D3 DFPT Γ-point phonons, permittivity and Born charges with their ground state (2 atoms, 7×7×7 k-mesh, 8×8×8 k-mesh for the field's response in a reduced basis): 12 s on 4 vCPUs (AMD EPYC)."]}}